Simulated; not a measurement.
{"formula": "MoS2", "space_group": "P6_3/mmc", "property": "point defect", "of": {"defect": "interstitial Ru"}, "method": {"name": "r²SCAN+rVV10 supercell at one k-point, searched from several starting structures in PBEsol, corrected for its size, and set against HSE06's band edges, with the energies of the states that are stable or nearly so from a larger supercell of 114 atoms", "program": "VASP 6.6.1, with our DFT code for the band edges and the permittivity, and pydefect 0.10.1 for the correction", "known_error": "Twenty-nine levels of Ti to Cu, nearly all in tetrahedral semiconductors, were 0.2 eV from measured ones on average, but both in gaps of over 3.5 eV were 0.8 too high; formation energies were 0.5 eV off for Schottky and Frenkel pairs, nearly all in halides, and a like calculation of neutral oxygen vacancies was 0.8 eV off; those tests had no larger supercell and no 4d or 5d guest."}, "notes": ["Charges from +4 to −2 were calculated, in a supercell of 54 atoms whose images lie 9.5 Å apart. There, at one mean-value k-point, away from Γ, VASP relaxed 24 defect structures with PBEsol, and then, with r²SCAN+rVV10, the best at each charge that the defect held. A relaxation stops, often at its first step in the second functional, once it is predicted to gain under 4 meV more in the first or 8 meV in the second, and that gain is counted. One that runs out of steps may have up to 50 meV left. The size correction (after Kumagai and Oba) uses a static permittivity of 5.8 to 14.8 by axis.", "Each charge's spin was chosen at a k-point that splits degenerate levels, and in PBEsol unless another came close there, so a higher one may be the true one. Only its likeliest places were calculated, so a lower one may have been missed. Only the nearest neighbours are listed, so longer bonds may be left out."], "caution": "Some of these results are doubtful; see the notes after them.", "values": {"host_band_gap_eV": 1.47, "stable_charges": [2, 0, -1, -2], "further_charges_may_be_stable": true, "transition_levels": [{"charges": "+2/0", "above_valence_band_eV": 0.4, "below_conduction_band_eV": 1.08}, {"charges": "0/-1", "above_valence_band_eV": 0.81, "below_conduction_band_eV": 0.67}, {"charges": "-1/-2", "above_valence_band_eV": 1.21, "below_conduction_band_eV": 0.27}], "formation_energy_with_fermi_level_at_valence_band_top_eV": {"+2": 2.02, "+1": 2.47, "0": 2.81, "-1": 3.62, "-2": 4.82}, "formation_energy_with_fermi_level_in_mid_gap_eV": 2.81, "growth_for_these_energies": {"favours_the_defect": "most", "chemical_potentials_from_elements_at_0_K_eV": {"Ru": 0.0}, "in_equilibrium_with": ["elemental Ru"]}, "unpaired_electrons": {"+2": 0, "0": null, "-1": 1, "-2": 0}, "capture_of_a_carrier": {"charge_before": -1, "captures": "hole", "zero_phonon_line_eV": 0.81, "relaxation_energy_eV": 0.06, "mean_phonon_energy_meV": null, "huang_rhys_factor": null, "classical_barrier_to_nonradiative_capture_eV": null, "emission_peak_if_radiative_eV": 0.75, "emission_width_at_300_K_eV": 0.13}}, "structure": {"cell": {"a": 3.173, "c": 12.435}, "sites": [["Mo", "2c", "1/3", "2/3", 0.25], ["S", "4f", "1/3", "2/3", 0.6249]], "relaxed_in": "r²SCAN+rVV10", "starting_structure": "a measured one from the Crystallography Open Database"}, "ground_state": {"method": "r²SCAN+rVV10", "program": "our DFT code", "energy_above_hull_meV_per_atom": 0, "magnetic_order": "none"}, "notes_on_the_results": {"notes": ["Aligned by the mean electrostatic potential, HSE06's valence-band top lies 0.28 eV below r²SCAN+rVV10's, and its conduction-band bottom 0.18 eV above r²SCAN+rVV10's, whose gap is 1.02 eV with the supercell's settings. Unless it is said below, a deep level stays put while those edges move, so its depth changes by that edge's shift.", "With r²SCAN+rVV10, VASP also relaxed the states that are stable or nearly so in a larger supercell, of 114 atoms whose images lie 13.8 Å apart, and corrected them likewise. That changed their energies by +0.10 eV at +2, +0.07 eV at +1, +0.02 eV at 0, +0.06 eV at −1 and +0.19 eV at −2. The results include those changes, while the structures, the relaxation that follows a capture and any other state's energy are the first cell's. Counting from the valence-band top, the first cell alone gave (+2/0) at 0.44 eV; (0/−1) at 0.77 eV; (−1/−2) at 1.07 eV. A still larger cell might move (−1/−2) by up to as much again, either way.", "The level (+2/0) takes more than one electron at once, but there the charge +1 lies 0.05 eV higher, so near that a negative U isn't shown.", "At a charge of +2, it has 6 S at 2.38 Å. At a charge of 0, it has 4 S at 2.18 to 2.21 Å. At a charge of −1, with one unpaired electron and 34% of the atoms' spin on one Ru, it has 4 S at 2.17 to 2.21 Å. At a charge of −2, it has 4 S at 2.16 to 2.21 Å.", "At a charge of −1 the defect can capture a hole from the valence-band top, which frees 0.81 eV. The atoms then move, by 1.0 amu^½ Å in mass-weighted distance, and give 0.06 eV to phonons, so the emission peaks at 0.75 eV. They relax too little within the cell for the phonons' energy to be told from noise, but by a classical estimate the band is 0.13 eV wide at half its height at 300 K. As it came, that energy is 38 meV, for a Huang–Rhys factor of 1.7, which is only for information. The two states' parabolas cross 2.2 eV up, which is the classical barrier to capture without light. Any error in HSE06's gap passes into these energies. This isn't the light of a transition within Ru's own d or f shells, which wasn't calculated. With so little relaxation the barrier can't be told from noise either. In our tests in GaN, this method's emission peaks were 0.15 to 0.9 eV too low.", "Where Ru has a partly filled d or f shell, its levels are less sure, since r²SCAN misplaces such a shell. The spin isn't settled, since in the first supercell, with two unpaired electrons the charge of 0 lies only about 0.05 eV higher than with none. That near the conduction-band bottom, and at so high a charge, (−1/−2) may not lie in the gap at all, given the error of the correction for the cell's size.", "This defect has no settled list of stable charges in HSE06, so the functionals aren't compared on those, or on whether it has donor or acceptor levels. Of the levels that can be compared, (−1/−2) differs most: r²SCAN+rVV10 and HSE06 put it 82% and 92% of the way up their gaps, and differ by 10% of the gap. Levels that aren't settled in HSE06 are left out of this comparison, and the functionals may differ more on those. These results aren't independent: the hybrid starts from r²SCAN+rVV10's structures and spins and tries no other charge, and r²SCAN+rVV10 takes HSE06's band edges. The defect wasn't calculated in DD-RSH-CAM.", "Across a series of dopants between the atoms in this crystal, r²SCAN+rVV10 and HSE06 mostly agree on the trend of the levels that both give as values. Among 18 dopants, 64 pairs of those levels have the same charges and lie at least 5% of the gap apart in some functional, and both put 55 of these pairs in the same order. That leaves out any level that one of them doesn't settle, on which they may agree less. On whether a dopant can turn positive, negative, both or neither anywhere in the gap, they agree for 22 of the 23 whose stable charges both give. DD-RSH-CAM has too few of those levels to be compared.", "The remaining notes are on the crystal's structure and ground state.", "At its size, the gap in r²SCAN+rVV10 is typically 20 to 40% too narrow, by our tests, and can be under half the real one."]}, "run_times": {"this_property": ["Our DFT code, r²SCAN single point, 2 runs (6 atoms): 4 s (98 k-points) and 9 s (432 k-points) on 4 vCPUs (Intel Xeon).", "Our DFT code, r²SCAN single point with band energies, 4 runs (6 atoms): from 7 s (98 k-points, bands at 8 k-points) to 11 s (98 k-points, bands at 79 k-points) on 4 vCPUs (Intel Xeon), summing to 34 s.", "Our DFT code, HSE06 single point with band energies (6 atoms, 243 k-points, bands at 4 k-points): 47 s on 16 vCPUs (Intel Xeon).", "Our DFT code, r²SCAN DFPT Γ-point phonons, permittivity and Born charges with their ground state (6 atoms, 243 k-points, further k-points of its own for the field's response): 12 s on 16 vCPUs (Intel Xeon).", "pydefect, finite-size charge corrections, 30 runs: 2 to 4 s each on 4 vCPUs, summing to 71 s.", "Its runs, timed or not, include those on the perfect crystal, and any on an element, but not those behind its hull of competing phases."]}}